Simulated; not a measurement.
{"formula": "CaWO4", "space_group": "I4_1/a", "property": "a calculation that gave no result", "of": "the paramagnet's gap, local moments and mass enhancement, from its d electrons' repulsion", "method": {"name": "DFT+DMFT, starting from the crystal as relaxed in r²SCAN", "program": "Quantum ESPRESSO 7.5", "settings": {"double_counting": "following", "bands": "pbesol", "kelvin": 600, "anion_u": true}, "in_general": "Dynamical mean-field theory solves open d shells' density–density repulsion by quantum Monte Carlo, without magnetic order, spin–orbit coupling or correlations between atoms. It starts from DFT, with a fixed U lowering anions' p levels. U is from linear response (±0.5 eV), and J 70% of the atom's. Gaps are mostly within 1 eV of measurement (Fe₂O₃'s is nearly doubled), γ within about threefold. Some Mott insulators stay metallic. This calculation starts from PBEsol's bands. In our tests its gaps on r²SCAN's and PBEsol's bands differed by up to about 0.8 eV, either way. On r²SCAN's its γ was lower in 9 of 10 metals, typically by 15%, and so further below measurement in 8. On r²SCAN's bands over a third of the high-spin oxides of Mn, Fe and Co didn't settle, and so got no values. On PBEsol's, the fluoride MnF₂'s gap is 2 to 4 eV too narrow. Quantum ESPRESSO gives the bands and U. TRIQS gives the orbitals and lattice sums, and w2dynamics the Monte Carlo, which TRIQS repeats. Our own scripts run the loop, fit the self-energy, and derive gaps, masses and γ."}, "notes": ["Its times may leave out other runs that it had begun."], "structure": {"origin_choice": 2, "cell": {"a": 5.241, "c": 11.345}, "sites": [["Ca", "4a", 0, 0.25, 0.125], ["W", "4b", 0, 0.25, 0.625], ["O", "16f", 0.1539, 0.0086, 0.7109]], "relaxed_in": "r²SCAN", "starting_structure": "a measured one from the Crystallography Open Database"}, "notes_on_the_results": {"notes": ["In PBEsol without spin, the d shell of W has under 0.25 states in the nearest 1.5 eV of the filled bands or of the empty ones. That is this method's cut-off, so it finds no open shell to correlate."]}, "run_times": {"this_calculation": ["Quantum ESPRESSO, PBEsol ground state with its orbital projections (12 atoms): 24 s on 16 vCPUs (AMD EPYC)."]}}